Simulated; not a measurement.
{"formula": "PdF2", "space_group": "P2_1/c", "property": "effective masses", "method": {"name": "r²SCAN+rVV10 without spin–orbit coupling or phonons, as the bare bands' conductivity masses, averaged over each edge's carriers at 300 K", "program": "The DFT code and BoltzTraP2 26.3.1", "known_error": "We have no test on the edges of a gap that may lie between d levels, whose masses depend strongly on the functional."}, "notes": ["The layers lie in the bc plane.", "A carrier's mass is the harmonic mean over directions.", "The distance to the next band is the least at one k-point, among the states within 0.1 eV of the edge.", "Coordinates of k are in the reciprocal axes of the conventional cell."], "caution": "Some of these results are doubtful; see the notes after them.", "structure": {"cell": {"a": 4.105, "b": 4.184, "c": 5.414, "beta": 115.95}, "sites": [["Pd", "2a", 0, 0, 0], ["F", "4e", 0.2444, 0.1664, 0.7803]], "relaxed_in": "r²SCAN+rVV10", "starting_structure": "a calculated one from the Alexandria database"}, "values": {"electron_mass_mₑ": 2.4, "electron_masses_by_direction_mₑ": {"at 4° from c": 2.1, "at 4° from the normal to the bc plane": 2.4, "along b": 2.8}, "electron_mass_within_layers_mₑ": 2.4, "electron_density_of_states_mass_mₑ": 3.6, "effective_density_of_conduction_states_at_300_K_per_cm3": 1.7e+20, "conduction_bottom_at": "near k = (0.32, 0, −0.21)", "distance_to_the_next_conduction_band_eV": 0.77, "hole_mass_mₑ": 3.0, "hole_masses_by_direction_mₑ": {"at 7° from a": 1.8, "at 7° from the normal to the ab plane": 3.5, "along b": 6.2}, "hole_mass_within_layers_mₑ": 4.2, "hole_density_of_states_mass_mₑ": 3.4, "effective_density_of_valence_states_at_300_K_per_cm3": 1.6e+20, "valence_top_at": "Γ", "distance_to_the_next_valence_band_eV": 0.09}, "ground_state": {"method": "r²SCAN+rVV10", "program": "dft", "energy_above_hull_meV_per_atom": 77, "magnetic_order": "none"}, "notes_on_the_results": {"notes": ["The gap of these bands, 0.82 eV, is well under HSE06's with spin–orbit coupling, 2.59, so their edges may be other states than the real ones, or have other shapes.", "The remaining notes are on the crystal's structure and ground state.", "The crystal lies 77 meV per atom above another structure of this formula, a measured one (COD 1008246) in space group Pa-3.", "Another structure of this formula, a measured one (COD 2310524) in space group P4_2/mnm, lies 59 meV per atom below the crystal.", "In our tests on compounds of Rh, Ir, Pd, Pt or Au with oxygen or a halogen, so narrow a gap in r²SCAN+rVV10 was typically 45 to 65% narrower than HSE06's, which may itself be too wide."]}, "run_times": {"this_property": ["r²SCAN+rVV10 single point with band energies, 2 runs (6 atoms, 240 k-points): 8 s (bands at 1 k-point) and 12 s (bands at 189 k-points) on 4 vCPUs (AMD EPYC).", "r²SCAN+rVV10 single point with band energies, 4 runs (6 atoms, 240 k-points): from 5 s (bands at 299 k-points) to 7 s (bands at 320 k-points) on 16 vCPUs (AMD EPYC), summing to 24 s.", "BoltzTraP2, band interpolation and Boltzmann transport (6 atoms, 4 bands, 708 irreducible k-points): 12 s on 4 vCPUs (AMD EPYC).", "Together these used 8.5 vCPU-minutes."]}}